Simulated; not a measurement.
{"formula": "CaFe3Si2O8(OH)", "space_group": "P2_1/c", "property": "magnetic ordering temperature, exchange couplings and magnons", "method": {"name": "r²SCAN+U (U = 2.5 eV on Fe) fit to collinear orders' energies, with a classical Monte Carlo", "program": "The DFT code and UppASD 6.0.2", "known_error": "On oxides and fluorides with a U it was mostly too low, and came within a quarter of the measured ordering temperature for 7 of 9 in our first test but only 1 of 11 in a second, where it gave 0.1 to 2 times the measured one, and it was far too high for a ferromagnetic iodide."}, "notes": ["The couplings are from the energies of collinear orders, with the relaxed crystal held. 21 runs were made, in cells of up to 128 atoms. The k-meshes have 12 to 16 points.", "The Curie–Weiss temperature is much rougher than an ordering temperature, and can have the wrong sign where couplings compete.", "A coupling's neighbours are the number of such pairs that an atom of its first site has, on average.", "With a U the couplings and magnons may still be too strong. Classical spins order too low, which can hide that in the temperature.", "An element's sites are numbered as they come in the structure.", "The remaining notes are on the crystal's structure and ground state.", "In our tests on oxides, the gap in r²SCAN with a U missed measured ones by 0.5 eV on average, and was about as often too wide as too narrow.", "r²SCAN+U can choose the wrong magnetic order, or give one to a crystal that really has none."], "caution": "Some of these results are doubtful; see the notes after them.", "structure": {"cell": {"a": 5.885, "b": 8.797, "c": 13.022, "beta": 90.4}, "sites": [["Ca", "4e", 0.2454, 0.1299, 0.1879], ["Fe", "4e", 0.005, 0.5486, 0.8898], ["Fe", "4e", 0.2486, 0.2415, 0.9421], ["Fe", "4e", 0.4928, 0.5531, 0.8895], ["H", "4e", 0.2585, 0.0671, 0.7732], ["Si", "4e", 0.2485, 0.6308, 0.4592], ["Si", "4e", 0.253, 0.7274, 0.6793], ["O", "4e", 0.0171, 0.7279, 0.4363], ["O", "4e", 0.0204, 0.6722, 0.1713], ["O", "4e", 0.2453, 0.0279, 0.8991], ["O", "4e", 0.2542, 0.6011, 0.5846], ["O", "4e", 0.2582, 0.609, 0.7771], ["O", "4e", 0.26, 0.1103, 0.7033], ["O", "4e", 0.2699, 0.0314, 0.4902], ["O", "4e", 0.4813, 0.6676, 0.1707], ["O", "4e", 0.4812, 0.7257, 0.4338]], "relaxed_in": "r²SCAN+U (U = 2.5 eV on Fe)", "starting_structure": "a measured one from the Crystallography Open Database"}, "values": {"neel_temperature_K": null, "mean_field_temperature_K": 318, "curie_weiss_temperature_K": -0.38, "model_keeps_the_order": true, "magnon_bandwidth_meV": 55, "fastest_magnon_speed_km_per_s": 3.8, "mean_spins_with_what_they_induce_μB": {"Fe1": 4.0, "Fe2": 4.0, "Fe3": 5.0}, "chief_couplings": [{"pair": "Fe1–Fe3", "distance_Å": 2.87, "neighbours": 1, "spins": "parallel", "J_meV": 37.4}, {"pair": "Fe1–Fe3", "distance_Å": 3.01, "neighbours": 1, "spins": "parallel", "J_meV": 5.2}, {"pair": "Fe1–Fe3", "distance_Å": 4.21, "neighbours": 1, "spins": "opposed", "J_meV": -23.0}, {"pair": "Fe1–Fe3", "distance_Å": 4.21, "neighbours": 1, "spins": "opposed", "J_meV": -19.4}, {"pair": "Fe1–Fe1", "distance_Å": 2.99, "neighbours": 1, "spins": "opposed", "J_meV": -3.3}, {"pair": "Fe3–Fe3", "distance_Å": 3.03, "neighbours": 1, "spins": "opposed", "J_meV": 9.3}, {"pair": "Fe1–Fe2", "distance_Å": 3.13, "neighbours": 1, "spins": "opposed", "J_meV": -1.7}, {"pair": "Fe2–Fe3", "distance_Å": 3.17, "neighbours": 1, "spins": "opposed", "J_meV": -3.5}]}, "measured": ["Measured on CaFe3Si2O8(OH) (ilvaite): Curie-Weiss temperature -300 K."], "ground_state": {"method": "r²SCAN+U", "program": "dft", "energy_above_hull_meV_per_atom": 0, "magnetic_order": "antiferromagnetic"}, "notes_on_the_results": {"notes": ["They are fitted to E = −Σ J e·e over pairs of unit vectors, so a positive J favours parallel spins. There are 16 couplings, out to 5.3 Å, which take in those of longer bonds. Of the couplings, 8 are too small to tell from none, and taken as none. The fit misses the energies by 0.88 meV per spin, where those energies span 60 meV per spin. So large a misfit could hide weak couplings that matter, so the results are rough.", "All of one atom's couplings add up to: Fe1 +89.9, Fe2 +5.23, Fe3 +79.2 meV. In such a sum each counts as positive where it favours this order. In the model, parallel spins lie 30 meV per spin above this order, with the structure held.", "In the model this order is stable against every small turn, so no spiral, canting or other order lies lower.", "In a classical Monte Carlo (UppASD) it orders at 10.0 K, against 318 K in mean field. Its couplings of over a twentieth of the strongest join the spins only into chains. The Monte Carlo's figure then rests on what little holds the order together, and on the shape of the sample that was simulated, so it isn't given as a value. Whether and where the real crystal orders would also depend on quantum fluctuations and on the anisotropy, which is left out.", "The magnons are from linear spin-wave theory without anisotropy. The long waves' speed in the slowest direction couldn't be settled.", "With the same couplings, quantum spins that all had one S would have mean-field and Curie–Weiss temperatures (S + 1)/S times as large as these classical ones. But the model's moments differ in size, and if the real spins do too, no such factor holds.", "The remaining notes are on the crystal's structure and ground state.", "The lowest calculated mixture of competing phases rests on the fitted energy of Fe, with which that metal's compounds are usually off by 0.1 eV for each of its atoms, and seldom by over 0.3. Alloys and other metal-rich compounds of Fe are left out in r²SCAN+U, and one of them might lower the mixture."]}, "run_times": {"this_property": ["r²SCAN+U single point, 21 runs (spin-polarised): from 23 s (64 atoms, 16 k-points) to 2.9 min (128 atoms, 12 k-points) on 16 vCPUs, summing to 25 min.", "UppASD, classical Heisenberg Monte Carlo temperature scan with the model's ground state and spin waves (12 spins and 28 couplings per cell, supercells of some thousands of spins): 38 s on 16 vCPUs (Intel Xeon).", "Together these used 6.7 vCPU-hours."]}}